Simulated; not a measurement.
{"formula": "Ba2BiZnO6", "space_group": "Fm-3m", "property": "magnetocrystalline anisotropy and orbital moments", "method": {"name": "r²SCAN with spin–orbit coupling, by second variation with a local stand-in for r²SCAN's exchange–correlation kernel in the spins' response", "program": "dft", "known_error": "On 20 ferromagnetic metals in our tests, given their measured structures and orders, it had the measured easy direction for 15 and the anisotropy constant within a factor of two for 10, but another order can reverse its sign."}, "notes": ["These values belong to the calculated collinear order, which may well not be the real one, and another order would have others.", "The finest k-mesh has 343 points, with 88 empty bands and a smearing of 0.1 eV.", "By its cubic symmetry the crystal has no anisotropy of second order.", "The remaining notes are on the crystal's structure and ground state.", "r²SCAN can give a metal moments that are too large, or that the real one lacks, and can choose the wrong order."], "caution": "The crystal's structure or ground state is in some doubt; see the notes after the results.", "structure": {"cell": {"a": 8.306}, "sites": [["Ba", "8c", 0.25, 0.25, 0.25], ["Bi", "4a", 0, 0, 0], ["Zn", "4b", 0.5, 0.5, 0.5], ["O", "24e", 0.2522, 0, 0]], "relaxed_in": "r²SCAN", "starting_structure": "a calculated one from the Open Quantum Materials Database"}, "values": {"anisotropy_constant_MJ_per_m3": null}, "ground_state": {"method": "r²SCAN", "program": "dft", "energy_above_hull_meV_per_atom": 69, "magnetic_order": "ferromagnetic"}, "notes_on_the_results": {"notes": ["None of the figures below is given as a value, since it is an oxide or a halide that comes out as a metal, which is often false and then spoils the anisotropy.", "Spin–orbit coupling is added to the collinear state by second variation. In r²SCAN the spin moments within atomic spheres are Zn 0.08, O 0.14 μB. The net spin moment gives μ₀M = 0.07 T.", "Orbital moments within atomic spheres, in second variation, with the spins along a, and positive where parallel to the atom's spin: Zn 0.005 μB.", "The remaining notes are on the crystal's structure and ground state.", "The crystal's carriers and moments are those of holes in its anions' p bands. A functional without exact exchange spreads such holes too far, and so can a hybrid on the same symmetric structure. A real crystal would probably trap them, on single anions or in bonds between two, and not be a magnetic metal."]}, "run_times": {"this_property": ["r²SCAN single point with force-theorem magnetic anisotropy (10 atoms, 7×7×7 k-mesh, spin-polarised): 36 s on 4 vCPUs (Intel Xeon)."]}}